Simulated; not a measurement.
{"formula": "La2YScBi4", "space_group": "P2/m", "property": "Bader charges", "method": {"name": "r²SCAN+rVV10, with Bader's analysis of the density", "program": "our DFT code", "known_error": "In our tests on over 100 crystals, our DFT code's and VASP's mean charges of an element differed by 0.01 e in the median, and by about 0.3 e at most, in perchlorates, where our DFT code's match a calculation with all the electrons."}, "notes": ["A Bader charge is not an oxidation state: in a salt it's usually smaller, and in an alloy it also counts how the atoms share the space.", "Our own script averages the atoms' charges, and gives any maximum of the density on a bond between two like atoms of a non-metal or metalloid to those atoms.", "Electrons between the atoms, as in an electride, count as an atom's unless the density has a maximum there.", "The values leave out spin–orbit coupling."], "structure": {"cell": {"a": 7.799, "b": 4.526, "c": 7.838, "beta": 109.6}, "sites": [["La", "1a", 0, 0, 0], ["La", "1f", 0, 0.5, 0.5], ["Y", "1e", 0.5, 0.5, 0], ["Sc", "1g", 0.5, 0, 0.5], ["Bi", "2m", 0.2676, 0, 0.7496], ["Bi", "2n", 0.2724, 0.5, 0.2637]], "relaxed_in": "r²SCAN+rVV10", "starting_structure": "a calculated one from the Alexandria database"}, "values": {"mean_charges_e": {"La": 1.53, "Y": 1.69, "Sc": 1.57, "Bi": -1.58}, "mean_basin_volumes_Å3": {"La": 24.7, "Y": 17.5, "Sc": 13.6, "Bi": 45.0}}, "ground_state": {"method": "r²SCAN+rVV10", "program": "our DFT code", "energy_above_hull_meV_per_atom": 25, "magnetic_order": "none"}, "notes_on_the_results": {"notes": ["The remaining notes are on the crystal's structure and ground state.", "Spin–orbit coupling takes the ground state's density of states at the Fermi level from 0.12 to 0.16 per eV per atom."]}, "run_times": {"this_property": ["Our DFT code, r²SCAN+rVV10 single point with Bader charges (8 atoms, 336 k-points): 20 s on 16 vCPUs (AMD EPYC)."]}}